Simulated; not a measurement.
{"formula": "Sc2PtCuGa4", "space_group": "Amm2", "property": "optical response and colour of a metal", "method": {"name": "r²SCAN", "program": "dft", "known_error": "In our tests on 21 metals, its reflectance near 633 nm missed the measured one by 4 percentage points in the median, but by 19 to 28 in copper, TiN and AuAl₂, and in an earlier test by 38 in VN."}, "notes": ["The spectrum is that of independent particles, without local fields or spin–orbit coupling. The free electrons' damping isn't calculated, but taken as 0.1 eV. The transitions between bands are smeared by 0.1 eV, and their lifetimes, which would smooth peaks and dips, are left out.", "A reflectance is a flat surface's at normal incidence, and the colour is that of its mirror reflection in daylight. They and ε are means over polarisations. The film is free-standing and has that mean ε, and the sunlight is AM1.5G. The sphere is far smaller than the wavelength, and a value for a range is a mean over photon energy.", "The lowest plasmon is taken as the first energy at which ε₁ rises through zero with an ε₂ under 2, or under 5 if that zero is sharp. The strongest peak of energy loss can lie far higher. Over 8 eV ε₁ often grazes zero, so the plasmon can be many eV wide, and another zero could have counted. Its energy hasn't been tested against measurement."], "structure": {"cell": {"a": 6.433, "b": 4.174, "c": 9.735}, "sites": [["Sc", "2a", 0, 0, 0], ["Sc", "2b", 0.5, 0, 0.1639], ["Pt", "2a", 0, 0, 0.2863], ["Cu", "2b", 0.5, 0, 0.8799], ["Ga", "4c", 0.2068, 0, 0.712], ["Ga", "4c", 0.3045, 0, 0.4547]], "relaxed_in": "r²SCAN", "starting_structure": "a calculated one from the Open Quantum Materials Database"}, "values": {"unscreened_plasma_energy_of_free_electrons_eV": 3.42, "least_unscreened_plasma_energy_over_polarisations_eV": 2.38, "polarisation_of_plasmon_and_onset": "along b", "lowest_plasmon_eV": 14.6, "interband_onset_eV": null, "reflectance_percent": {"450 nm": 50, "550 nm": 53, "633 nm": 54, "650 nm": 54}, "permittivity_at_633_nm": {"ε1": 3.4, "ε2": 24}, "interband_ε2": {"0.5 eV": 37, "0.75 eV": 28, "1 eV": 31, "1.25 eV": 32, "1.5 eV": 28, "2 eV": 24, "3 eV": 15, "5 eV": 10}, "colour_CIELAB": {"L*": 78, "a*": 0, "b*": 3, "C*": 3}, "sunlight_absorbed_by_an_opaque_piece_percent": 45, "daylight_through_a_10_nm_film_percent": 21, "width_of_hyperbolic_range_eV": 0.0, "absorption_of_a_small_sphere_in_water_um2_per_um3": {"400 to 700 nm": 13, "700 to 1350 nm": 4.4}, "mean_interband_ε2_from_800_to_2500_nm": 31}, "ground_state": {"method": "r²SCAN", "program": "dft", "energy_above_hull_meV_per_atom": 10, "magnetic_order": "none"}, "notes_on_the_results": {"notes": ["The free electrons' plasma energy is 3.42 eV (2.4 along a, 4.0 along b and 3.7 along c). The plasmon is given for light polarised along b, where the crystal conducts best. That polarisation's ε₁ first rises through zero at 0.84 eV, but with an ε₂ of 24 that is too damped to count as a plasmon. The lowest zero that is sharp, or has little loss, is the plasmon at 14.60 eV.", "Up to 8 eV, the mean ε₂ of the transitions between bands has a local peak of 33 at 1.2 eV. For light polarised along b, the ε₂ of the transitions between bands is already over 1 at 0.3 eV, the lowest energy that is looked at, so no onset is given. A clear window, in which it stays under 1 just above the plasmon, is looked for only where the plasmon lies under 5 eV.", "At 633 nm, depending on the polarisation, it reflects 56% along a, 50% along b and 57% along c, a contrast of 7 points.", "The absorption of a small sphere of it in water has no strong, clear peak between 0.5 and 5 eV, but rises to 50 μm² per μm³ by 5 eV. The sphere's plasmon needs ε₁ near −3.5 and a small ε₂.", "From 2.02 eV to 4.07 eV, ε₁ is negative for one polarisation and positive for another, and that is the widest of several such stretches. But to count as hyperbolic it has to be larger in size than ε₂ in both, and no such range is 0.05 eV wide. Within that stretch it comes nearest at 3.64 eV, where ε is −3.6 + 15i along a, 4.2 + 17i along b and −0.94 + 11i along c."]}, "run_times": {"this_property": ["r²SCAN single point with independent-particle optics (8 atoms, 540 k-points, 270-point k-mesh for the optics, 112 bands, k·p interpolation between the k-points): 1.7 min on 4 vCPUs (AMD EPYC)."]}}